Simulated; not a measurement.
{"formula": "AsP3", "space_group": "Cm", "property": "Raman spectrum", "method": {"name": "harmonic modes at Γ, from force constants by displacements in r²SCAN+rVV10, and Born charges and Raman tensors by perturbation theory in r²SCAN, with Placzek's formula for a powder's areas at 532 nm and 300 K, off resonance", "program": "The DFT code, with our own scripts for the modes, their symmetries and their areas", "known_error": "In our tests on 40 insulators, half of 110 measured Raman lines were met within 1.4%, and nine in ten within 7%."}, "notes": ["Strongest means of largest area. Widths aren't calculated, and a narrow line may stand taller.", "Only a few kinds of bond are examined in naming a mode's motion, so it may also stretch others.", "Polar modes are given at their transverse frequencies, with only the Raman area that is scattered within about 15 cm⁻¹ of those. Their longitudinal and oblique waves scatter at other frequencies, and are left out of the lines, the total and the shares.", "Stability away from Γ wasn't calculated."], "caution": "Some of these results are doubtful; see the notes after them.", "structure": {"cell": {"a": 10.798, "b": 3.388, "c": 4.524, "beta": 91.86}, "sites": [["As", "2a", 0, 0, 0], ["P", "2a", 0.209, 0, 0.1915], ["P", "2a", 0.5108, 0, 0.6492], ["P", "2a", 0.708, 0, 0.5155]], "relaxed_in": "r²SCAN+rVV10", "starting_structure": "a calculated one from the Alexandria database"}, "values": {"lines_allowed_by_symmetry": 9, "strongest_line_cm-1": null, "strongest_line_percent_of_area": null, "strongest_line_efficiency_1e-9_per_cm_per_sr": null, "total_efficiency_1e-9_per_cm_per_sr": null, "lines": [{"frequency_cm-1": 121, "symmetry": "A′", "area_percent_of_strongest": null, "kinetic_energy_and_motion": "P 70%, As 30%"}, {"frequency_cm-1": 162, "symmetry": "A″", "area_percent_of_strongest": null, "kinetic_energy_and_motion": "P 69%, As 31%"}, {"frequency_cm-1": 193, "symmetry": "A′", "area_percent_of_strongest": null, "kinetic_energy_and_motion": "P 68%, As 32%"}, {"frequency_cm-1": 302, "symmetry": "A′", "area_percent_of_strongest": null, "kinetic_energy_and_motion": "P 76%, As 24%; stretches As–P"}, {"frequency_cm-1": 351, "symmetry": "A″", "area_percent_of_strongest": null, "kinetic_energy_and_motion": "P 76%, As 24%; stretches As–P"}, {"frequency_cm-1": 380, "symmetry": "A′", "area_percent_of_strongest": null, "kinetic_energy_and_motion": "P 81%, As 19%; stretches As–P"}, {"frequency_cm-1": 410, "symmetry": "A″", "area_percent_of_strongest": null, "kinetic_energy_and_motion": "P 100%; stretches P–P"}, {"frequency_cm-1": 420, "symmetry": "A′", "area_percent_of_strongest": null, "kinetic_energy_and_motion": "P 95%; stretches P–P"}, {"frequency_cm-1": 456, "symmetry": "A′", "area_percent_of_strongest": null, "kinetic_energy_and_motion": "P 100%; stretches P–P"}], "optical_modes_by_where_symmetry_allows_them": {"Raman and infrared": "6A′ + 3A″"}, "mean_electronic_permittivity": null}, "ground_state": {"method": "r²SCAN+rVV10", "program": "dft", "energy_above_hull_meV_per_atom": 29, "magnetic_order": "none"}, "notes_on_the_results": {"notes": ["In r²SCAN+rVV10 the crystal has almost no gap, so any laser would be in resonance.", "In r²SCAN+rVV10 the least direct gap is only 0.10 eV, under our limit of 0.3 eV, below which the response to a field may not be converged.", "In r²SCAN+rVV10 the least direct gap is only 0.10 eV, under our limit of 0.7 eV, below which a response of third order depends strongly on the gap, and may not be converged. So the lines' areas, the permittivity and any longitudinal frequency are unsettled, and nothing that rests on them counts as a value.", "By the unsettled areas, the line of largest area, at 121 cm⁻¹ and of symmetry A′, has an efficiency of 19665730 × 10⁻⁹ per cm and steradian, and 59% of the area of all the transverse lines. Together, they have 33085393 × 10⁻⁹ per cm and steradian.", "For the three strongest lines by the unsettled areas, the sites with at least 15% of the kinetic energy are: P2 (32%), P3 (30%) and As (30%) in the A′ line at 121 cm⁻¹; P1 (63%) and As (24%) in the A′ line at 302 cm⁻¹; P3 (50%) and P1 (44%) in the A′ line at 456 cm⁻¹. An element's sites are numbered in the structure's order.", "With a least direct gap of only 0.10 eV in r²SCAN+rVV10, the Raman strengths are rough, and in our test a gap of 1.2 eV gave ZnO the wrong strongest line. They grow fast as a gap narrows, so any error in the gap shows in them, and a laser of 2.33 eV that is near the real gap, or above it, gives other strengths, by resonance.", "The remaining notes are on the crystal's structure and ground state.", "In r²SCAN+rVV10, a gap as narrow as this crystal's is often half the real one, or less."]}, "run_times": {"this_property": ["r²SCAN+rVV10 finite-difference Γ-point phonons with their ground state (4 atoms, 480 k-points): 63 s on 16 vCPUs (Intel Xeon).", "r²SCAN DFPT permittivity and Born charges with their ground state (4 atoms, 480 k-points, 2,205-point k-mesh for the density and further k-points of its own for the field's response): 51 s on 16 vCPUs (Intel Xeon).", "r²SCAN DFPT Raman tensors and χ⁽²⁾ with their ground state (4 atoms, 245 k-points, 2,156-point k-mesh for the density and further k-points of its own for the field's response): 8.6 min on 16 vCPUs (Intel Xeon).", "Together these used 2.8 vCPU-hours."]}}